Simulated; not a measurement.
{"formula": "TlAg2SnBr8", "space_group": "P-1", "property": "magnetic ground state among collinear orders", "method": {"name": "r²SCAN+rVV10", "program": "dft", "known_error": "On insulators without a U in our tests, it told rightly whether a magnet has a net moment or is an antiferromagnet in 124 of 135, missed measured ordered moments by 0.4 μB on average, and gave an order to 9 of 22 that really have none. Its competing phases and elements may have used any of our builds. Put on one zero, their energies agreed within 0.13 meV per atom in nine of ten, but about one magnetic run in fifty ended in another state."}, "notes": ["The moments are spins alone, and a site's is that within a sphere whose radius is about 0.4 of its atom's shortest bond.", "A label such as Br3 counts that element's sites, in the structure's order.", "The values with spin–orbit coupling rest on a further run, with no atom moved and the spins started along c. All the others leave it out."], "caution": "Some of these results are doubtful; see the notes after them.", "structure": {"cell": {"a": 6.736, "b": 6.44, "c": 9.293, "alpha": 116.41, "beta": 91.36, "gamma": 99.04}, "sites": [["Tl", "1a", 0, 0, 0], ["Ag", "2i", 0.4897, 0.2493, 0.7778], ["Sn", "1b", 0, 0, 0.5], ["Br", "2i", 0.0651, 0.6704, 0.2159], ["Br", "2i", 0.1755, 0.8077, 0.648], ["Br", "2i", 0.3527, 0.2437, 0.5044], ["Br", "2i", 0.4951, 0.274, 0.068]], "relaxed_in": "r²SCAN+rVV10", "starting_structure": "a calculated one from the Alexandria database"}, "values": {"magnetic_order": "antiferromagnetic", "kind_of_order_is_decided_in_this_method": true, "net_moment_μB_per_formula_unit": 0.0, "site_moments_μB": {"Ag": [0.13, -0.13], "Br3": [0.03, -0.03], "Br4": [0.22, -0.22]}, "with_spin_orbit": {"sizes_of_spin_moments_μB": {"Br": {"from": 0.0, "to": 0.22}}}, "without_it_on_the_same_k_points": {"sizes_of_spin_moments_μB": {"Br": {"from": 0.0, "to": 0.22}}}, "list_of_orders": [{"order": "the ground state's order (spins opposed in none of the Br4–Br4 pairs at 6.73 Å and all at 7.24 Å)", "energy_meV_per_magnetic_atom": -2.4}, {"order": "spins opposed in all of the Br4–Br4 pairs at 6.73 Å and none at 7.24 Å", "energy_meV_per_magnetic_atom": -0.9}, {"order": "parallel spins", "energy_meV_per_magnetic_atom": 0}, {"order": "no moments", "energy_meV_per_magnetic_atom": 18.6}]}, "ground_state": {"method": "r²SCAN+rVV10", "program": "dft", "energy_above_hull_meV_per_atom": 57}, "notes_on_the_results": {"notes": ["By their coarse meshes of k-points, the list's energies can be several meV off.", "The crystal's relaxation moved far from the starting structure.", "Spins are parallel out to 3.93 Å, and opposed in all of the Ag–Ag pairs at 4.73 Å and in none at 6.27 Å. The spins form (001) layers 3.7 to 4.6 Å apart, two up and two down.", "This is the lowest state found from 15 collinear starts. The list's distances and energies, per Ag, are from rougher runs with fewer k-points, on the structure relaxed from parallel spins. With the two compared states relaxed and with the full k-points, this state lies 2.6 meV per Ag below parallel spins.", "In r²SCAN+rVV10, a gap as narrow as this crystal's is often half the real one, or less."]}}